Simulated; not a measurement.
{"formula": "Sc2BiS", "space_group": "R3m", "property": "orbital make-up of the electronic states", "method": {"name": "r²SCAN, with Löwdin's projections of the states", "program": "our DFT code", "known_error": "In our tests on 61 crystals, our DFT code and VASP agreed within 0.05 eV on a centre and 1 point on a share nine times in ten, but another choice of orbitals often changes a share by 10 to 60% of itself, and typically moves a centre by 0.1 eV, or by 0.3 for an early metal's d and 0.7 for a metal's p."}, "notes": ["Our DFT code projects the states on free atoms' orbitals, made orthogonal by Löwdin's method, and our own script averages over energy, so counts and shares are approximate.", "A shell's centre is the mean energy of the middle 80% of its filled states, over all its element's atoms, and its marks are the means around their 10% and 90% points. Its count includes its share of the bonds, so a formally empty shell has one too.", "Energies are from the Fermi level, and states are counted down to −17 eV. A shell may have gaps between its marks, so its centre is a mean and needn't be a level. Weight in a distant band can pull a mark far out, and the centre too.", "Densities of states are of both spins, and are converged to about 5%, except beside narrow peaks and in dips. Those at the Fermi level are averaged over about 0.1 eV, so beside a steep edge they take in its tail.", "The rest of the states lies in shells that aren't named, such as most elements' outer s, or in no orbital, as between the atoms. Most metals' empty p shells aren't projected on, so their neighbours' counts and shares take in part of that weight.", "The d shell of Sc is wide enough to take in part of the neighbours' states, so its weight in the filled states and at the Fermi level can be too high.", "These states are calculated without spin–orbit coupling, which would split Bi 6p."], "values": {"filled_shells": {"Sc 3d": {"electrons_per_atom": 2.0, "centre_eV": -2.35, "lower_mark_eV": -7.8, "upper_mark_eV": -0.2}, "Bi 6s": {"electrons_per_atom": 1.7, "centre_eV": -10.95, "lower_mark_eV": -11.8, "upper_mark_eV": -9.1}, "Bi 6p": {"electrons_per_atom": 3.8, "centre_eV": -2.44, "lower_mark_eV": -4.5, "upper_mark_eV": -0.6}, "S 3p": {"electrons_per_atom": 4.7, "centre_eV": -5.38, "lower_mark_eV": -6.4, "upper_mark_eV": -4.2}}, "states_at_the_fermi_level_per_eV_per_atom": 0.74, "mean_states_per_eV_per_atom_in_ranges_from_the_fermi_level": {"−1.5 to 0 eV": 0.48, "−0.3 to 0 eV": 0.84, "0 to 0.3 eV": 0.66, "0 to 1.5 eV": 0.6}, "shares_at_the_fermi_level_percent": {"Sc 3d": 74, "Bi 6p": 18, "S 3p": 2, "the rest": 7}, "states_at_the_fermi_level_per_eV_per_atom_of_its_element": {"Sc 3d": 1.09, "Bi 6s": 0.009, "Bi 6p": 0.52, "S 3p": 0.046}}, "structure": {"cell": {"a": 3.791, "c": 21.031}, "sites": [["Sc", "3a", 0, 0, 0], ["Sc", "3a", 0, 0, 0.1983], ["Bi", "3a", 0, 0, 0.4317], ["S", "3a", 0, 0, 0.6017]], "relaxed_in": "r²SCAN", "starting_structure": "a calculated one from the Alexandria database"}, "ground_state": {"method": "r²SCAN", "program": "our DFT code", "energy_above_hull_meV_per_atom": 132, "magnetic_order": "none"}, "notes_on_the_results": {"notes": ["Within 1.5 eV of the Fermi level the density of states, per eV and atom and averaged over about 0.1 eV, is highest (1.01) at +1.25 eV. Within 1.5 eV of the Fermi level it is lowest (0.067) at +0.55 eV."]}, "run_times": {"this_property": ["Our DFT code, r²SCAN single point with density of states (4 atoms, 11×11×11 k-mesh, 20×20×20 k-mesh for the density of states): 20 s on 16 vCPUs (AMD EPYC)."]}}